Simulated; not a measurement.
{"material": "amorphous Si₅₈Al₃₃Ti₉ oxide", "nominal_atomic_percent": {"Al": 11.64, "O": 64.73, "Si": 20.46, "Ti": 3.17}, "how_its_cells_were_made": "The learned potential PET-MAD-S 1.6 cooled 6 melts of about 102 atoms (starting temperature 4000 to 4300 K) at 88 to 95 K/ps, with its pressure corrected to DFT's, to 45% of their starting temperature, and then to 300 K in a few ps. VASP, in r²SCAN+rVV10 without spin, then relaxed each glass's atoms and volume at 0 K. Springs kept the hot anions from pairing. So fast a quench leaves more disorder than a real glass has, and the composition may really crystallise or unmix.", "cell": "Number 6 of 6. One cell's values scatter about the glass's.", "atoms_in_the_cell": {"Al": 12, "O": 66, "Si": 21, "Ti": 3}, "structure": {"method": "A learned potential's quench, last relaxed in r²SCAN+rVV10 by our DFT code.", "cubic_cell_side_angstrom": 11.014, "positions_angstrom": {"Al": [[2.81, 1.81, 3.28], [1.32, 4.32, 9.07], [4.55, 10.88, 0.17], [6.23, 10.55, 2.86], [8.44, 8.75, 10.04], [5.06, 6.01, 5.59], [7.59, 6.21, 10.2], [0.83, 10.67, 7.46], [10.96, 2.04, 1.64], [2.1, 2.37, 6.54], [4.3, 3.64, 4.46], [5.6, 2.41, 1.63]], "O": [[3.25, 2.11, 7.95], [9.83, 1.88, 2.92], [2.58, 5.5, 9.15], [9.68, 8.05, 6.94], [4.32, 2.8, 2.88], [0.84, 7.27, 8.47], [10.16, 2.96, 5.93], [7.82, 1.15, 9.96], [9.6, 9.66, 10.79], [9.88, 1.73, 8.16], [8.67, 5.34, 0.52], [6.28, 5.38, 0.05], [1.53, 2.07, 2.24], [7.84, 2.87, 4.28], [8.29, 3.44, 9.8], [2.07, 7.4, 0.94], [2.04, 5.77, 2.92], [10.23, 3.21, 0.48], [2.84, 2.67, 4.97], [8.77, 8.34, 2.48], [1.18, 9.65, 11.0], [7.82, 9.38, 5.73], [1.23, 3.8, 7.27], [10.15, 5.39, 6.95], [7.11, 6.33, 2.36], [3.36, 0.21, 3.69], [3.66, 9.56, 0.84], [1.56, 2.79, 9.82], [6.85, 3.62, 2.0], [1.55, 0.31, 8.85], [3.49, 1.08, 10.51], [5.42, 0.58, 1.64], [1.62, 7.14, 5.2], [10.16, 9.25, 4.6], [6.1, 3.11, 8.45], [0.81, 1.14, 6.4], [3.5, 5.28, 4.93], [5.84, 4.7, 4.51], [7.19, 5.74, 8.6], [3.18, 7.32, 7.24], [5.89, 7.48, 5.29], [7.68, 9.49, 8.71], [3.43, 8.97, 5.14], [1.47, 9.3, 6.76], [2.98, 8.17, 9.7], [0.17, 5.57, 1.13], [6.28, 8.94, 2.3], [5.6, 9.25, 7.2], [0.19, 7.59, 2.83], [6.24, 0.6, 7.76], [10.75, 4.96, 9.63], [10.67, 0.88, 0.27], [9.05, 7.16, 9.54], [7.6, 0.48, 3.23], [5.5, 2.59, 5.61], [3.95, 0.39, 6.25], [5.76, 2.5, 10.91], [5.4, 10.23, 9.81], [10.1, 10.56, 6.99], [7.49, 4.16, 6.55], [5.6, 10.12, 4.63], [7.41, 7.84, 0.19], [0.79, 4.72, 4.92], [5.12, 5.14, 7.08], [9.1, 0.87, 5.33], [10.73, 10.07, 2.16]], "Si": [[2.46, 7.02, 8.7], [7.36, 7.87, 1.86], [10.11, 1.4, 6.52], [3.97, 10.47, 4.93], [2.44, 1.52, 9.43], [11.0, 4.27, 6.25], [10.2, 4.79, 0.15], [8.64, 1.5, 3.88], [10.2, 8.82, 3.04], [6.27, 8.96, 5.75], [2.4, 8.22, 6.12], [10.83, 10.28, 0.54], [1.1, 6.62, 1.92], [6.23, 10.09, 8.47], [6.91, 2.55, 9.83], [6.83, 3.59, 5.22], [7.12, 5.04, 1.36], [2.51, 8.73, 0.14], [9.41, 9.36, 6.04], [6.46, 4.62, 7.77], [1.96, 5.74, 4.51]], "Ti": [[9.45, 1.95, 9.91], [4.97, 1.64, 7.17], [10.18, 6.79, 8.12]]}}, "density": {"method": "The volume that VASP's r²SCAN+rVV10 gave after the learned potential's quench.", "known_error": "It was 4% from the measured density (root mean square) in 45 oxide glasses and dense films.", "g_per_cm3": 2.63}, "thermal_conductivity": {"method": "Calculated by the harmonic theory of Allen and Feldman, in r²SCAN+rVV10 without spin, by our plane-wave PAW DFT code. That relaxed the cell's atoms again at its volume, to 0.003 eV/Å, and found its force constants by perturbation theory, at 500 eV and Γ. They were interpolated to 4×4×4 wavevectors, with the long-ranged forces of the Born charges. A mode's diffusivity sums its couplings to the others by the heat flux, and we gave that sum's delta function a Gaussian's standard deviation of 1.4 meV, which is four spacings of the lower half of the modes. The modes have Bose–Einstein statistics, and the structure is frozen at every temperature. Anharmonicity, the long free paths of sound waves, any electrons' heat and a film's interfaces are left out.", "known_error": "It usually reads low, and it failed its check on films. For about 55 bulk oxide glasses at room temperature, it gave a median 0.8 of the measured value, and 0.65 to 1.1 for eight in ten. About a quarter of those were measured as diffusivities, which we multiplied by our own heat capacities. For 19 oxide and nitride films the median was 0.8 too, but that range was 0.5 to 1.6, and it predicted the changes between one laboratory's films no better than assuming none. In–Zn and In–Ga–Zn oxides read 0.45 to 0.75, and no oxide of Hf or Zr could be checked. Other temperatures are nearly unchecked, and the cold values can be much lower still, as Si₃N₄'s was at 100 K.", "at_300_k_w_per_m_k": 1.02, "along_x_y_and_z_at_300_k_w_per_m_k": [0.862, 1.14, 1.06], "by_temperature_w_per_m_k": {"100 K": 0.487, "150 K": 0.692, "200 K": 0.837, "250 K": 0.942, "300 K": 1.02, "400 K": 1.12, "500 K": 1.18, "600 K": 1.22}}, "dielectric_response": {"method": "Perturbation theory in r²SCAN+rVV10 by our DFT code, on a shifted 2×2×2 mesh, with the ions' part from the harmonic modes at Γ. One soft mode can dominate that part in a cell.", "known_error": "These weren't themselves checked against measurements. In 356 oxide cells both constants were a median 2% above those of a method in VASP, whose static constant erred by about 25% against measured oxides. That one was 1.6 to 1.8 times too high for five of nine films with much La or Zr, and only 0.4 to 0.6 of the four highest measured constants, those of Nb₂O₅, SrTa₂O₆, LaLuO₃ and a bismuth borate.", "electronic_dielectric_constant": 2.55, "static_dielectric_constant": 5.8, "mean_born_charges_e": {"Al": 2.75, "O": -1.72, "Si": 3.3, "Ti": 3.82}}, "run_times": ["r²SCAN+rVV10 relaxation, perturbation theory with a field and Allen–Feldman sums in our DFT code (102 atoms): 449 s on 16 vCPUs (AMD EPYC)."]}